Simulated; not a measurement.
{"formula": "Dy4O4(BO3)Cl", "space_group": "P2_1/c", "property": "effective masses", "method": {"name": "r²SCAN without spin–orbit coupling or phonons, as the bare bands' conductivity masses, averaged over each edge's carriers at 300 K", "program": "Our DFT code and BoltzTraP2 26.3.1"}, "notes": ["A carrier's mass is the harmonic mean over directions.", "The distance to the next band is the least at one k-point, among the states within 0.1 eV of the edge.", "A density-of-states mass gives the effective density of states at 300 K, and can lie under the conductivity mass where a band isn't parabolic.", "Real 4f levels, which are left out, can lie within the gap, and then take the place of a band edge.", "Coordinates of k are in the reciprocal axes of the conventional cell.", "The remaining notes are on the crystal's structure and ground state.", "Dy is calculated as trivalent, with its 4f electrons held in the core, so their moment and levels are left out. Its PAW file is pslibrary's, regenerated with an added f projector that was set by agreement with VASP.", "The gap in r²SCAN is usually too narrow, but the 4f levels that are left out, above all Pr's and Tb's, can really lie inside a wide gap, and make the real one narrower still."], "caution": "Some of these results are doubtful; see the notes after them.", "structure": {"cell": {"a": 8.575, "b": 8.002, "c": 12.219, "beta": 120.12}, "sites": [["Dy", "4e", 0.0711, 0.1396, 0.4202], ["Dy", "4e", 0.0754, 0.6172, 0.4087], ["Dy", "4e", 0.2977, 0.1244, 0.7793], ["Dy", "4e", 0.3193, 0.6141, 0.7801], ["B", "4e", 0.3686, 0.1314, 0.0866], ["O", "4e", 0.0395, 0.1222, 0.5971], ["O", "4e", 0.0738, 0.6212, 0.5928], ["O", "4e", 0.1796, 0.1175, 0.2826], ["O", "4e", 0.19, 0.6376, 0.2738], ["O", "4e", 0.2743, 0.1104, 0.9575], ["O", "4e", 0.3835, 0.2099, 0.6332], ["O", "4e", 0.4364, 0.502, 0.6662], ["Cl", "4e", 0.3836, 0.6515, 0.0328]], "relaxed_in": "r²SCAN", "starting_structure": "a calculated one from the Materials Project"}, "values": {"electron_mass_mₑ": 4.9, "electron_masses_by_direction_mₑ": {"along b": 2.1, "along c": 10, "normal to the bc plane": 22}, "electron_density_of_states_mass_mₑ": 8.2, "effective_density_of_conduction_states_at_300_K_per_cm3": 5.9e+20, "conduction_bottom_at": "near k = (0.42, 0, −0.53)", "distance_to_the_next_conduction_band_eV": 0.0, "hole_mass_mₑ": 7.6, "hole_masses_by_direction_mₑ": {"at 13° from the normal to the ab plane": 5.6, "along b": 6.7, "at 13° from a": 16}, "hole_density_of_states_mass_mₑ": 6.7, "effective_density_of_valence_states_at_300_K_per_cm3": 4.3e+20, "valence_top_at": "Γ", "distance_to_the_next_valence_band_eV": 0.0}, "ground_state": {"method": "r²SCAN", "program": "our DFT code", "energy_above_hull_meV_per_atom": 0, "magnetic_order_without_4f_moments": "none"}, "notes_on_the_results": {"on_the_method": {"known_error": "We have no test on bands as narrow as its electrons' and holes', whose masses depend strongly on the functional, and whose real carriers often hop as small polarons."}}, "run_times": {"this_property": ["Our DFT code, r²SCAN single point with band energies, 6 runs (52 atoms, 18 k-points): from 9 s (bands at 1 k-point) to 2.3 min (bands at 320 k-points) on 16 vCPUs (AMD EPYC), summing to 7.5 min.", "BoltzTraP2, band interpolation and Boltzmann transport (52 atoms, 15 bands, 438 irreducible k-points): 4 s on 4 vCPUs (Intel Xeon).", "Together these used 2.0 vCPU-hours."]}}